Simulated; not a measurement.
{"formula": "CaP", "space_group": "P-62m", "property": "relaxed structure and formation energy", "method": {"name": "r²SCAN", "program": "dft", "known_error": "On compounds other than oxides and halides in our tests, it missed measured formation enthalpies by 0.06 eV per atom and volumes by 1.6% on average. Its competing phases and elements may have used any of our builds. Put on one zero, their energies agreed within 0.13 meV per atom in nine of ten, but about one magnetic run in fifty ended in another state."}, "notes": ["A learned potential took the relaxation's first steps, and DFT finished it. No distortion of lower symmetry was looked for, except any that an order of spins or orbitals brings, so the crystal may be unstable against one.", "The hull is built from a list of measured and predicted phases of these elements, in the same method. Most of those were relaxed by a learned potential and then loosely by DFT, which in a few left the potential's cell as it was.", "A label such as Ca1 counts that element's sites, in the structure's order.", "The formation energy is relative to fcc Ca and black P (measured enthalpies usually start from red P or else from white P, which lies higher).", "Our list of phases has no other structure of this formula, so none was compared."], "caution": "Some of these results are doubtful; see the notes after them.", "values": {"formation_energy_eV_per_atom": -1.283, "energy_above_hull_meV_per_atom": 0, "cohesive_energy_eV_per_atom": 4.02, "band_gap_eV": 0.61, "gap_is_direct": false, "least_direct_gap_eV": 1.36, "density_g_per_cm3": 2.45, "volume_Å3_per_atom": 24.1, "magnetic_order": "none", "dimensions_of_bonding": 3, "is_polar": false, "nearest_neighbours_Å": {"P–P": 2.24, "Ca–P": 2.89}, "neighbours": {"Ca1": "6 P (4 at 2.89 and 2 at 2.93 Å)", "Ca2": "6 P (2 at 2.95 and 4 at 3.00 Å)", "P1": "1 P at 2.24 Å and 6 Ca (3 at 2.93 and 3 at 2.95 Å)", "P2": "1 P at 2.30 Å and 6 Ca (3 at 2.89 and 3 at 3.00 Å)"}, "shortest_distances_of_other_pairs_Å": {"Ca–Ca": 3.84}, "lowest_mixture_of_other_formulas": [{"formula": "Ca5P4", "space_group": "Cmce", "share_of_atoms": 0.675, "formation_energy_eV_per_atom": -1.329, "structure_is_by_analogy": true}, {"formula": "Ca5P8", "space_group": "C2/m", "share_of_atoms": 0.325, "formation_energy_eV_per_atom": -1.081, "structure_is_from": "the Materials Project"}], "energy_above_that_mixture_meV_per_atom": -35}, "structure": {"cell": {"a": 7.638, "c": 5.724}, "sites": [["Ca", "3f", 0.3083, 0, 0], ["Ca", "3g", 0.6428, 0, 0.5], ["P", "2e", 0, 0, 0.3042], ["P", "4h", "1/3", "2/3", 0.2007]], "relaxed_in": "r²SCAN", "before_relaxation": {"source": "a calculated one from the Materials Project", "space_group": "P-62m", "cell": {"a": 7.654, "c": 5.721}, "sites": [["Ca", "3f", 0.3082, 0, 0], ["Ca", "3g", 0.6426, 0, 0.5], ["P", "2e", 0, 0, 0.3047], ["P", "4h", "1/3", "2/3", 0.2004]]}}, "notes_on_the_results": {"notes": ["With a gap as narrow as this crystal's, r²SCAN can put the wrong valley lowest, as it does in Ge.", "Through its 6 P, each Ca shares edges with 12 Ca, and corners with 6 Ca (Ca–P–Ca 166 to 169°).", "The relaxed crystal is itself among the listed phases, one from the Materials Project, and the Materials Project or the COD lists a sample in its space group.", "No moments survive from a start with parallel spins.", "The band gap is indirect, from Γ to A. The least direct gap lies at a point near k = (0.33, 0, 0). Here k is in the reciprocal axes of the conventional cell.", "At its size, the gap in r²SCAN is typically 20 to 40% too narrow, by our tests, and can be under half the real one."]}, "run_times": {"relaxation_and_ground_state": ["r²SCAN single point, 2 runs (12 atoms): 13 s (175 k-points) and 16 s (36 k-points, spin-polarised) on 4 vCPUs (AMD EPYC).", "r²SCAN relaxation (12 atoms, 80 k-points, 4 steps): 17 s on 4 vCPUs (AMD EPYC).", "r²SCAN single point with band energies (12 atoms, 96 k-points, bands at 69 k-points): 14 s on 16 vCPUs (AMD EPYC).", "r²SCAN single point with band energies (12 atoms, 96 k-points, bands at 16 k-points): 18 s on 4 vCPUs (AMD EPYC).", "Together these used 8.0 vCPU-minutes."]}}